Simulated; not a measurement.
{"formula": "C10H14MgN4O8", "space_group": "P-1", "property": "band gap", "method": {"name": "HSE06, without phonons or spin–orbit coupling, but for the values that name the coupling", "program": "dft", "known_error": "In our tests on crystals of molecules or rare-gas atoms, HSE06's gap was 2 to 4.6 eV narrower than our G₀W₀'s and 3.8 narrower than one measured band gap, though 0.3 above one edge of absorption."}, "notes": ["Coordinates of k are in the reciprocal axes of the conventional cell."], "values": {"band_gap_eV": 4.77, "gap_type": "indirect, but nearly direct", "valence_top_at": "zone-boundary point k = (0, 0.5, 0)", "conduction_bottom_at": "zone-boundary point k = (0, 0, 0.5)", "least_direct_gap_eV": 4.79, "least_direct_gap_at": "zone-boundary point k = (0, 0.5, 0.5)", "band_gap_with_spin_orbit_eV": 4.77}, "structure": {"cell": {"a": 5.192, "b": 7.121, "c": 9.524, "alpha": 80.86, "beta": 90.61, "gamma": 73.73}, "sites": [["Mg", "1a", 0, 0, 0], ["C", "2i", 0.1103, 0.1699, 0.7231], ["C", "2i", 0.1605, 0.6906, 0.2543], ["C", "2i", 0.2868, 0.5185, 0.3494], ["C", "2i", 0.3601, 0.5237, 0.809], ["C", "2i", 0.4662, 0.5934, 0.6843], ["O", "2i", 0.1726, 0.1898, 0.086], ["O", "2i", 0.2091, 0.0265, 0.8216], ["O", "2i", 0.2172, 0.2102, 0.609], ["O", "2i", 0.2616, 0.0314, 0.3656], ["N", "2i", 0.2711, 0.7462, 0.135], ["N", "2i", 0.4893, 0.3576, 0.8963], ["H", "2i", 0.1668, 0.603, 0.843], ["H", "2i", 0.1929, 0.4743, 0.4451], ["H", "2i", 0.2334, 0.143, 0.1871], ["H", "2i", 0.2296, 0.0982, 0.448], ["H", "2i", 0.3114, 0.2381, 0.0348], ["H", "2i", 0.3554, 0.731, 0.6173], ["H", "2i", 0.4498, 0.9492, 0.3771]], "relaxed_in": "r²SCAN+rVV10", "starting_structure": "a measured one from the Crystallography Open Database"}, "ground_state": {"method": "r²SCAN+rVV10", "program": "dft", "energy_above_hull_meV_per_atom": 213, "band_gap_eV": 3.48, "magnetic_order": "none"}, "notes_on_the_results": {"notes": ["Spin–orbit coupling doesn't change the gap in r²SCAN on this structure, and so is taken not to change HSE06's.", "The remaining notes are on the crystal's structure and ground state.", "Its volume ends 7% smaller than in the measured structure from which it began. The calculation leaves out thermal and zero-point expansion."]}, "run_times": {"this_property": ["HSE06 single point with band energies, 2 runs (37 atoms, 18 k-points): 14 s (bands at 1 k-point) and 18 s (bands at 7 k-points) on 16 vCPUs (AMD EPYC).", "r²SCAN single point, 2 runs (37 atoms): 6 s (36 k-points) and 13 s (120 k-points) on 16 vCPUs.", "r²SCAN single point with band energies, 2 runs (37 atoms, 36 k-points): 11 s (bands at 61 k-points) and 16 s (bands at 110 k-points) on 16 vCPUs (AMD EPYC).", "r²SCAN+SOC single point with band energies (37 atoms, 36 k-points, with a search for the band edges over many further k-points): 14 s on 16 vCPUs (AMD EPYC).", "Together these used 25 vCPU-minutes.", "Of these, the runs added for a study of the band edges with spin–orbit coupling (methods run: r²SCAN, r²SCAN+SOC) used 16 vCPU-minutes.", "A calculation may also rest on runs that weren't added for it."]}}